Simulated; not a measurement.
{"material": "amorphous Mg₀.₆Y₀.₄O₁.₀₃N₀.₁₁ on GaN", "family": "amorphous insulators on GaN and silicon carbide", "design": {"channel": "GaN", "host": "Mg", "guest": "Y", "share": 0.4, "nitrogen": 0.1}, "what": "one periodic stack of amorphous Mg₀.₆Y₀.₄O₁.₀₃N₀.₁₁ and GaN(0001), with two interfaces", "formula": "Ga120Mg34Y23H18N127O67", "method": "Quenched from the melt with the learned potential PET-MAD, and partly relaxed in r²SCAN with the channel's inner planes held. The barriers use this stack's line-up, HSE06 edges for the channel, and dielectric-dependent PBE0 edges for the vibrating glass. The channel is two mirrored halves, whose backs are capped with hydrogen and face each other across a gap.", "check_against_measurements": {"summary": "Barriers for holes were compared with 18 photoemission values from three groups, mostly of simple oxides on GaN. A change of insulator within one group's values was 0.63 eV off, against 1.03 eV for predicting no change, but among the metal oxides alone it was hardly better than predicting no change. Barriers for electrons failed the same check (1.6 eV off, no better than no change), and oxynitrides, the interface's own dipole and the other properties are unchecked.", "properties": {"barrier for holes": {"bar": "missed, with an error in a change of 0.63 eV, where 0.5 was allowed and predicting no change gives 1.03", "least_change_taken_as_resolved": "0.65 eV"}}, "failed": {"barrier for electrons": "an error in a change of 1.63 eV, against a bar of 0.50 and 1.60 for predicting no change"}}, "known_limit": "Against 12 measured cases on GaN and SiC, ten of this method's conduction edges were within about 0.8 eV, as often high as low. MgO's was about 3 eV too low, and that of an oxide of Al and Ti 1.5 eV too high. So a change in the barrier for electrons between insulators was no better than predicting none.", "caveats": ["By our own rule, a cell is partly crystallised if its cations' strongest Bragg peak is over half a perfect crystal's. Glassy ones have 0.15 to 0.4 of it, and some lie between.", "The hybrid's gaps of these glasses can miss those of real films by about 2 eV either way. Silica's is 9.9 eV against a measured 8.9 (Afanas'ev and Stesmans, 2000), and MgO's barriers on GaN are 2.3 eV for holes and 0.1 for electrons, against a measured 1.2 and 2.8 (Supardan and colleagues, 2019)."], "why_null": "On GaN, this method put the conduction edge about 3 eV too low for MgO, and 1.5 eV too high for an oxide of Al and Ti, so it gives no barrier for electrons for insulators like those.", "against_photoemission": "This very pair wasn't compared. In the check's MgO on GaN, the insulator's conduction edge over the channel's valence edge is 2.91 eV below one group's measured value, and the barrier for holes is 1.12 eV above one group's measured value. Nitrogen moves the valence edge, and this design may miss by another amount.", "quench_ps": 13.8, "partly_crystallised": false, "strongest_bragg_peak_of_the_cations": 0.376, "barriers_ev": {"electrons": null, "holes": 0.74}, "r2scan_gap_at_one_k_point_ev": 2.101, "largest_force_left_ev_angstrom": 0.075, "structure_from_learned_potential": {"lattice_angstrom": [[9.567, 5.524, 0.0], [-9.567, 5.524, 0.0], [0.0, 0.0, 47.178]], "sites_fractional": [["Ga", 0.9984, 0.4996, 0.5941], ["Ga", 0.1676, 0.83, 0.595], ["Ga", 0.004, 0.0046, 0.5932], ["Ga", 0.1715, 0.3416, 0.5974], ["Ga", 0.3363, 0.67, 0.5935], ["Ga", 0.3359, 0.1717, 0.5943], ["Ga", 0.5021, 0.5043, 0.5957], ["Ga", 0.6687, 0.8388, 0.5937], ["Ga", 0.504, 0.0035, 0.5948], ["Ga", 0.6671, 0.3371, 0.5942], ["Ga", 0.8353, 0.6681, 0.5952], ["Ga", 0.8388, 0.171, 0.5947], ["N", 0.1667, 0.6659, 0.5808], ["N", 0.3337, 0.0011, 0.582], ["N", 0.1699, 0.1728, 0.5813], ["N", 0.3374, 0.5037, 0.581], ["N", 0.5021, 0.8372, 0.5804], ["N", 0.501, 0.3379, 0.581], ["N", 0.6695, 0.6704, 0.5817], ["N", 0.8363, 0.0035, 0.5807], ["N", 0.6704, 0.1704, 0.5812], ["N", 0.8341, 0.503, 0.5807], ["N", 0.0027, 0.8349, 0.5815], ["N", 0.0034, 0.3362, 0.5809], ["Ga", 0.1665, 0.6664, 0.5395], ["Ga", 0.3333, 0.0, 0.5401], ["Ga", 0.1674, 0.1684, 0.5399], ["Ga", 0.3336, 0.4998, 0.54], ["Ga", 0.5002, 0.8338, 0.5394], ["Ga", 0.5002, 0.3343, 0.5397], ["Ga", 0.6668, 0.6666, 0.5401], ["Ga", 0.8336, 0.0007, 0.5394], ["Ga", 0.6674, 0.1671, 0.5399], ["Ga", 0.8335, 0.5004, 0.5396], ["Ga", 0.0003, 0.8331, 0.5399], ["Ga", 0.0009, 0.3336, 0.5399], ["N", 0.0, 0.5, 0.5261], ["N", 0.1667, 0.8333, 0.5261], ["N", 0.0, 0.0, 0.5261], ["N", 0.1667, 0.3333, 0.5261], ["N", 0.3333, 0.6667, 0.5261], ["N", 0.3333, 0.1667, 0.5261], ["N", 0.5, 0.5, 0.5261], ["N", 0.6667, 0.8333, 0.5261], ["N", 0.5, 0.0, 0.5261], ["N", 0.6667, 0.3333, 0.5261], ["N", 0.8333, 0.6667, 0.5261], ["N", 0.8333, 0.1667, 0.5261], ["Ga", 0.0, 0.5, 0.4846], ["Ga", 0.1667, 0.8333, 0.4846], ["Ga", 0.0, 0.0, 0.4846], ["Ga", 0.1667, 0.3333, 0.4846], ["Ga", 0.3333, 0.6667, 0.4846], ["Ga", 0.3333, 0.1667, 0.4846], ["Ga", 0.5, 0.5, 0.4846], ["Ga", 0.6667, 0.8333, 0.4846], ["Ga", 0.5, 0.0, 0.4846], ["Ga", 0.6667, 0.3333, 0.4846], ["Ga", 0.8333, 0.6667, 0.4846], ["Ga", 0.8333, 0.1667, 0.4846], ["N", 0.1667, 0.6667, 0.471], ["N", 0.3333, 1.0, 0.471], ["N", 0.1667, 0.1667, 0.471], ["N", 0.3333, 0.5, 0.471], ["N", 0.5, 0.8333, 0.471], ["N", 0.5, 0.3333, 0.471], ["N", 0.6667, 0.6667, 0.471], ["N", 0.8333, 1.0, 0.471], ["N", 0.6667, 0.1667, 0.471], ["N", 0.8333, 0.5, 0.471], ["N", 0.0, 0.8333, 0.471], ["N", 1.0, 0.3333, 0.471], ["Ga", 0.1667, 0.6667, 0.4296], ["Ga", 0.3333, 1.0, 0.4296], ["Ga", 0.1667, 0.1667, 0.4296], ["Ga", 0.3333, 0.5, 0.4296], ["Ga", 0.5, 0.8333, 0.4296], ["Ga", 0.5, 0.3333, 0.4296], ["Ga", 0.6667, 0.6667, 0.4296], ["Ga", 0.8333, 1.0, 0.4296], ["Ga", 0.6667, 0.1667, 0.4296], ["Ga", 0.8333, 0.5, 0.4296], ["Ga", 0.0, 0.8333, 0.4296], ["Ga", 1.0, 0.3333, 0.4296], ["N", 0.0, 0.5, 0.416], ["N", 0.1667, 0.8333, 0.416], ["N", 0.0, 0.0, 0.416], ["N", 0.1667, 0.3333, 0.416], ["N", 0.3333, 0.6667, 0.416], ["N", 0.3333, 0.1667, 0.416], ["N", 0.5, 0.5, 0.416], ["N", 0.6667, 0.8333, 0.416], ["N", 0.5, 0.0, 0.416], ["N", 0.6667, 0.3333, 0.416], ["N", 0.8333, 0.6667, 0.416], ["N", 0.8333, 0.1667, 0.416], ["Ga", 0.0, 0.5, 0.3745], ["Ga", 0.1667, 0.8333, 0.3745], ["Ga", 0.0, 0.0, 0.3745], ["Ga", 0.1667, 0.3333, 0.3745], ["Ga", 0.3333, 0.6667, 0.3745], ["Ga", 0.3333, 0.1667, 0.3745], ["Ga", 0.5, 0.5, 0.3745], ["Ga", 0.6667, 0.8333, 0.3745], ["Ga", 0.5, 0.0, 0.3745], ["Ga", 0.6667, 0.3333, 0.3745], ["Ga", 0.8333, 0.6667, 0.3745], ["Ga", 0.8333, 0.1667, 0.3745], ["N", 0.1667, 0.6667, 0.3609], ["N", 0.3333, 1.0, 0.3609], ["N", 0.1667, 0.1667, 0.3609], ["N", 0.3333, 0.5, 0.3609], ["N", 0.5, 0.8333, 0.3609], ["N", 0.5, 0.3333, 0.3609], ["N", 0.6667, 0.6667, 0.3609], ["N", 0.8333, 1.0, 0.3609], ["N", 0.6667, 0.1667, 0.3609], ["N", 0.8333, 0.5, 0.3609], ["N", 0.0, 0.8333, 0.3609], ["N", 1.0, 0.3333, 0.3609], ["H", 0.3333, 1.0, 0.3393], ["H", 0.1667, 0.1667, 0.3393], ["H", 0.3333, 0.5, 0.3393], ["H", 0.5, 0.8333, 0.3393], ["H", 0.6667, 0.6667, 0.3393], ["H", 0.6667, 0.1667, 0.3393], ["H", 0.8333, 0.5, 0.3393], ["H", 0.0, 0.8333, 0.3393], ["H", 1.0, 0.3333, 0.3393], ["Ga", 0.998, 0.5037, 0.0003], ["Ga", 0.175, 0.851, 0.0005], ["Ga", 0.9959, 0.9993, 0.9975], ["Ga", 0.1656, 0.3327, 0.9999], ["Ga", 0.3281, 0.6596, 0.003], ["Ga", 0.3132, 0.1388, 0.999], ["Ga", 0.4973, 0.4912, 0.9997], ["Ga", 0.6623, 0.827, 0.0015], ["Ga", 0.5003, 0.9999, 0.0023], ["Ga", 0.6625, 0.3301, 0.9986], ["Ga", 0.8298, 0.6632, 0.9996], ["Ga", 0.8358, 0.1645, 0.9974], ["N", 0.1652, 0.673, 0.0133], ["N", 0.3405, 0.9991, 0.0176], ["N", 0.16, 0.1627, 0.013], ["N", 0.3336, 0.495, 0.0145], ["N", 0.4969, 0.8296, 0.0142], ["N", 0.4884, 0.3183, 0.0114], ["N", 0.6628, 0.6594, 0.0137], ["N", 0.8301, 0.9971, 0.013], ["N", 0.6711, 0.1678, 0.0125], ["N", 0.8274, 0.4968, 0.0133], ["N", 0.9951, 0.8317, 0.0126], ["N", 0.9983, 0.3345, 0.0125], ["Ga", 0.1663, 0.6682, 0.055], ["Ga", 0.3342, 0.0002, 0.0571], ["Ga", 0.1658, 0.1658, 0.0545], ["Ga", 0.3336, 0.4986, 0.0555], ["Ga", 0.4998, 0.8333, 0.0556], ["Ga", 0.498, 0.3303, 0.054], ["Ga", 0.6663, 0.6654, 0.0551], ["Ga", 0.8339, 0.0004, 0.0545], ["Ga", 0.6682, 0.1675, 0.0544], ["Ga", 0.8323, 0.4996, 0.0548], ["Ga", 0.9991, 0.8335, 0.0545], ["Ga", 0.9995, 0.3331, 0.0544], ["N", 0.0, 0.5, 0.0686], ["N", 0.1667, 0.8333, 0.0686], ["N", 0.0, 0.0, 0.0686], ["N", 0.1667, 0.3333, 0.0686], ["N", 0.3333, 0.6667, 0.0686], ["N", 0.3333, 0.1667, 0.0686], ["N", 0.5, 0.5, 0.0686], ["N", 0.6667, 0.8333, 0.0686], ["N", 0.5, 0.0, 0.0686], ["N", 0.6667, 0.3333, 0.0686], ["N", 0.8333, 0.6667, 0.0686], ["N", 0.8333, 0.1667, 0.0686], ["Ga", 0.0, 0.5, 0.1101], ["Ga", 0.1667, 0.8333, 0.1101], ["Ga", 0.0, 0.0, 0.1101], ["Ga", 0.1667, 0.3333, 0.1101], ["Ga", 0.3333, 0.6667, 0.1101], ["Ga", 0.3333, 0.1667, 0.1101], ["Ga", 0.5, 0.5, 0.1101], ["Ga", 0.6667, 0.8333, 0.1101], ["Ga", 0.5, 0.0, 0.1101], ["Ga", 0.6667, 0.3333, 0.1101], ["Ga", 0.8333, 0.6667, 0.1101], ["Ga", 0.8333, 0.1667, 0.1101], ["N", 0.1667, 0.6667, 0.1237], ["N", 0.3333, 1.0, 0.1237], ["N", 0.1667, 0.1667, 0.1237], ["N", 0.3333, 0.5, 0.1237], ["N", 0.5, 0.8333, 0.1237], ["N", 0.5, 0.3333, 0.1237], ["N", 0.6667, 0.6667, 0.1237], ["N", 0.8333, 1.0, 0.1237], ["N", 0.6667, 0.1667, 0.1237], ["N", 0.8333, 0.5, 0.1237], ["N", 0.0, 0.8333, 0.1237], ["N", 1.0, 0.3333, 0.1237], ["Ga", 0.1667, 0.6667, 0.1652], ["Ga", 0.3333, 1.0, 0.1652], ["Ga", 0.1667, 0.1667, 0.1652], ["Ga", 0.3333, 0.5, 0.1652], ["Ga", 0.5, 0.8333, 0.1652], ["Ga", 0.5, 0.3333, 0.1652], ["Ga", 0.6667, 0.6667, 0.1652], ["Ga", 0.8333, 1.0, 0.1652], ["Ga", 0.6667, 0.1667, 0.1652], ["Ga", 0.8333, 0.5, 0.1652], ["Ga", 0.0, 0.8333, 0.1652], ["Ga", 1.0, 0.3333, 0.1652], ["N", 0.0, 0.5, 0.1787], ["N", 0.1667, 0.8333, 0.1787], ["N", 0.0, 0.0, 0.1787], ["N", 0.1667, 0.3333, 0.1787], ["N", 0.3333, 0.6667, 0.1787], ["N", 0.3333, 0.1667, 0.1787], ["N", 0.5, 0.5, 0.1787], ["N", 0.6667, 0.8333, 0.1787], ["N", 0.5, 0.0, 0.1787], ["N", 0.6667, 0.3333, 0.1787], ["N", 0.8333, 0.6667, 0.1787], ["N", 0.8333, 0.1667, 0.1787], ["Ga", 0.0, 0.5, 0.2202], ["Ga", 0.1667, 0.8333, 0.2202], ["Ga", 0.0, 0.0, 0.2202], ["Ga", 0.1667, 0.3333, 0.2202], ["Ga", 0.3333, 0.6667, 0.2202], ["Ga", 0.3333, 0.1667, 0.2202], ["Ga", 0.5, 0.5, 0.2202], ["Ga", 0.6667, 0.8333, 0.2202], ["Ga", 0.5, 0.0, 0.2202], ["Ga", 0.6667, 0.3333, 0.2202], ["Ga", 0.8333, 0.6667, 0.2202], ["Ga", 0.8333, 0.1667, 0.2202], ["N", 0.1667, 0.6667, 0.2338], ["N", 0.3333, 1.0, 0.2338], ["N", 0.1667, 0.1667, 0.2338], ["N", 0.3333, 0.5, 0.2338], ["N", 0.5, 0.8333, 0.2338], ["N", 0.5, 0.3333, 0.2338], ["N", 0.6667, 0.6667, 0.2338], ["N", 0.8333, 1.0, 0.2338], ["N", 0.6667, 0.1667, 0.2338], ["N", 0.8333, 0.5, 0.2338], ["N", 0.0, 0.8333, 0.2338], ["N", 1.0, 0.3333, 0.2338], ["H", 0.3333, 1.0, 0.2554], ["H", 0.1667, 0.1667, 0.2554], ["H", 0.3333, 0.5, 0.2554], ["H", 0.5, 0.8333, 0.2554], ["H", 0.6667, 0.6667, 0.2554], ["H", 0.6667, 0.1667, 0.2554], ["H", 0.8333, 0.5, 0.2554], ["H", 0.0, 0.8333, 0.2554], ["H", 1.0, 0.3333, 0.2554], ["Mg", 0.5014, 0.9681, 0.7664], ["O", 0.1639, 0.8102, 0.6351], ["Mg", 0.1635, 0.6069, 0.941], ["Y", 0.2986, 0.4779, 0.8794], ["Mg", 0.7832, 0.3955, 0.8317], ["O", 0.8324, 0.1454, 0.9578], ["O", 0.9695, 0.706, 0.8998], ["O", 0.8388, 0.6677, 0.6349], ["O", 0.1511, 0.6024, 0.6856], ["O", 0.3438, 0.8184, 0.7411], ["O", 0.3289, 0.507, 0.7244], ["Mg", 0.973, 0.3693, 0.8838], ["O", 0.5879, 0.1001, 0.734], ["Mg", 0.7655, 0.1326, 0.7107], ["N", 0.3905, 0.3385, 0.7854], ["O", 0.989, 0.4954, 0.6337], ["O", 0.7858, 0.987, 0.6886], ["Y", 0.8401, 0.5034, 0.932], ["Mg", 0.5911, 0.8019, 0.887], ["Y", 0.0293, 0.8566, 0.9413], ["O", 0.6547, 0.4699, 0.9051], ["Mg", 0.5538, 0.0461, 0.8281], ["O", 0.5942, 0.9052, 0.8474], ["O", 0.5135, 0.6412, 0.7963], ["Mg", 0.6583, 0.6626, 0.9418], ["N", 0.6823, 0.478, 0.7441], ["Mg", 0.6604, 0.81, 0.7778], ["O", 0.9612, 0.9958, 0.9571], ["O", 0.5521, 0.6339, 0.8582], ["O", 0.6393, 0.8073, 0.9627], ["O", 0.0686, 0.2633, 0.8845], ["O", 0.3207, 0.3321, 0.9137], ["O", 0.6679, 0.85, 0.6333], ["O", 0.9794, 0.8573, 0.7497], ["O", 0.4913, 0.0011, 0.9627], ["O", 0.8991, 0.8375, 0.8513], ["O", 0.0781, 0.7375, 0.8048], ["O", 0.0076, 0.0082, 0.6329], ["O", 0.7545, 0.796, 0.9087], ["Mg", 0.7812, 0.9534, 0.939], ["O", 0.6564, 0.7423, 0.7405], ["N", 0.2677, 0.6257, 0.847], ["Y", 0.8071, 0.9553, 0.834], ["Y", 0.1687, 0.7053, 0.8798], ["Mg", 0.3983, 0.989, 0.7169], ["O", 0.4418, 0.6412, 0.9121], ["O", 0.4016, 0.0028, 0.7981], ["O", 0.9557, 0.1276, 0.8105], ["O", 0.5197, 0.3314, 0.6812], ["Y", 0.6516, 0.317, 0.7118], ["O", 0.9958, 0.6216, 0.7404], ["Y", 0.8338, 0.8416, 0.6582], ["Y", 0.0892, 0.0309, 0.7202], ["Mg", 0.2228, 0.9277, 0.8206], ["O", 0.0025, 0.8511, 0.6876], ["O", 0.8492, 0.1747, 0.6344], ["N", 0.2115, 0.989, 0.9689], ["O", 0.1761, 0.3394, 0.9613], ["Mg", 0.9828, 0.5061, 0.708], ["O", 0.963, 0.4822, 0.8524], ["Y", 0.1254, 0.3598, 0.7413], ["Y", 0.3099, 0.1621, 0.8827], ["O", 0.6916, 0.1883, 0.6782], ["Y", 0.4972, 0.5122, 0.7529], ["Mg", 0.4631, 0.7138, 0.8315], ["Mg", 0.6327, 0.2874, 0.8845], ["Mg", 0.5135, 0.1704, 0.6546], ["O", 0.1198, 0.026, 0.9077], ["O", 0.9984, 0.5354, 0.962], ["O", 0.5106, 0.5181, 0.6357], ["Mg", 0.8445, 0.4599, 0.7603], ["Y", 0.5219, 0.4745, 0.8221], ["O", 0.3555, 0.9971, 0.6785], ["Mg", 0.3492, 0.1411, 0.7772], ["Y", 0.1919, 0.2577, 0.8103], ["O", 0.6669, 0.3378, 0.9587], ["O", 0.6758, 0.672, 0.6838], ["O", 0.8579, 0.3805, 0.7959], ["Y", 0.0945, 0.5411, 0.8155], ["O", 0.3404, 0.6782, 0.6327], ["O", 0.5093, 0.4902, 0.9599], ["O", 0.6349, 0.9614, 0.9136], ["Mg", 0.6715, 0.5048, 0.6572], ["Mg", 0.6796, 0.0225, 0.6542], ["O", 0.1341, 0.5235, 0.9042], ["N", 0.4695, 0.1654, 0.9107], ["Mg", 0.3469, 0.4863, 0.9438], ["Mg", 0.0195, 0.1776, 0.6509], ["Mg", 0.5066, 0.6864, 0.6506], ["O", 0.1201, 0.3933, 0.7862], ["O", 0.743, 0.5484, 0.8321], ["Mg", 0.5048, 0.3442, 0.9332], ["O", 0.6652, 0.342, 0.633], ["N", 0.1788, 0.3559, 0.637], ["Mg", 0.9909, 0.6501, 0.6557], ["O", 0.6175, 0.2304, 0.8452], ["O", 0.8207, 0.8387, 0.7987], ["Y", 0.4612, 0.8116, 0.9405], ["O", 0.2571, 0.8042, 0.9239], ["Y", 0.3416, 0.3405, 0.6619], ["N", 0.9023, 0.3221, 0.733], ["O", 0.315, 0.6294, 0.9643], ["Mg", 0.6308, 0.8046, 0.7043], ["O", 0.6658, 0.9929, 0.7885], ["O", 0.4704, 0.7851, 0.6834], ["O", 0.8029, 0.3214, 0.9046], ["Mg", 0.1674, 0.5236, 0.6489], ["Mg", 0.986, 0.986, 0.7802], ["Y", 0.1802, 0.9916, 0.6569], ["Mg", 0.8929, 0.7268, 0.8164], ["Mg", 0.3454, 0.0054, 0.9377], ["O", 0.1663, 0.0461, 0.7995], ["Mg", 0.0396, 0.8889, 0.8784], ["Y", 0.1484, 0.81, 0.7595], ["O", 0.2174, 0.9327, 0.8614], ["Y", 0.0892, 0.1962, 0.9272], ["Y", 0.8628, 0.2017, 0.7785], ["Y", 0.6665, 0.1555, 0.935], ["Y", 0.748, 0.646, 0.8768], ["Mg", 0.8199, 0.3314, 0.6501], ["O", 0.1505, 0.1637, 0.6825], ["O", 0.0231, 0.1373, 0.7517], ["O", 0.835, 0.5079, 0.6847], ["O", 0.2734, 0.0352, 0.7402], ["Mg", 0.3579, 0.8422, 0.655], ["O", 0.3321, 0.3295, 0.8486], ["O", 0.83, 0.6724, 0.9591], ["O", 0.5119, 0.0061, 0.6338], ["Mg", 0.319, 0.6751, 0.7108], ["O", 0.3447, 0.1769, 0.6342], ["Y", 0.8224, 0.679, 0.722]]}, "structure_after_r2scan": {"lattice_angstrom": [[9.567, 5.524, 0.0], [-9.567, 5.524, 0.0], [0.0, 0.0, 47.178]], "sites_fractional": [["Ga", 0.0013, 0.502, 0.5944], ["Ga", 0.1684, 0.8325, 0.5952], ["Ga", 0.0051, 0.007, 0.5935], ["Ga", 0.173, 0.3434, 0.5972], ["Ga", 0.3366, 0.6718, 0.5944], ["Ga", 0.337, 0.174, 0.5948], ["Ga", 0.5028, 0.507, 0.5961], ["Ga", 0.6694, 0.8413, 0.5941], ["Ga", 0.5058, 0.0066, 0.5948], ["Ga", 0.6688, 0.34, 0.5944], ["Ga", 0.8347, 0.6711, 0.5947], ["Ga", 0.8401, 0.1738, 0.595], ["N", 0.1684, 0.6688, 0.5811], ["N", 0.3347, 0.0032, 0.5823], ["N", 0.1712, 0.1742, 0.5813], ["N", 0.3389, 0.5071, 0.5812], ["N", 0.5023, 0.8389, 0.5808], ["N", 0.5021, 0.3404, 0.5814], ["N", 0.6693, 0.6728, 0.5816], ["N", 0.8373, 0.0058, 0.581], ["N", 0.6719, 0.1732, 0.5813], ["N", 0.8366, 0.5061, 0.581], ["N", 0.0038, 0.8375, 0.5816], ["N", 0.0045, 0.3385, 0.5809], ["Ga", 0.1669, 0.6667, 0.5397], ["Ga", 0.3334, 0.0004, 0.5402], ["Ga", 0.1677, 0.1686, 0.54], ["Ga", 0.3339, 0.5004, 0.5401], ["Ga", 0.5, 0.8338, 0.5397], ["Ga", 0.5002, 0.3346, 0.5399], ["Ga", 0.6665, 0.6669, 0.54], ["Ga", 0.8337, 0.001, 0.5396], ["Ga", 0.6677, 0.1676, 0.5399], ["Ga", 0.8339, 0.5007, 0.5397], ["Ga", 0.0006, 0.8337, 0.5399], ["Ga", 0.001, 0.3339, 0.54], ["N", 0.0, 0.5, 0.5261], ["N", 0.1667, 0.8333, 0.5261], ["N", 0.0, 0.0, 0.5261], ["N", 0.1667, 0.3333, 0.5261], ["N", 0.3333, 0.6667, 0.5261], ["N", 0.3333, 0.1667, 0.5261], ["N", 0.5, 0.5, 0.5261], ["N", 0.6667, 0.8333, 0.5261], ["N", 0.5, 0.0, 0.5261], ["N", 0.6667, 0.3333, 0.5261], ["N", 0.8333, 0.6667, 0.5261], ["N", 0.8333, 0.1667, 0.5261], ["Ga", 0.0, 0.5, 0.4846], ["Ga", 0.1667, 0.8333, 0.4846], ["Ga", 0.0, 0.0, 0.4846], ["Ga", 0.1667, 0.3333, 0.4846], ["Ga", 0.3333, 0.6667, 0.4846], ["Ga", 0.3333, 0.1667, 0.4846], ["Ga", 0.5, 0.5, 0.4846], ["Ga", 0.6667, 0.8333, 0.4846], ["Ga", 0.5, 0.0, 0.4846], ["Ga", 0.6667, 0.3333, 0.4846], ["Ga", 0.8333, 0.6667, 0.4846], ["Ga", 0.8333, 0.1667, 0.4846], ["N", 0.1667, 0.6667, 0.471], ["N", 0.3333, 1.0, 0.471], ["N", 0.1667, 0.1667, 0.471], ["N", 0.3333, 0.5, 0.471], ["N", 0.5, 0.8333, 0.471], ["N", 0.5, 0.3333, 0.471], ["N", 0.6667, 0.6667, 0.471], ["N", 0.8333, 1.0, 0.471], ["N", 0.6667, 0.1667, 0.471], ["N", 0.8333, 0.5, 0.471], ["N", 0.0, 0.8333, 0.471], ["N", 1.0, 0.3333, 0.471], ["Ga", 0.1667, 0.6667, 0.4296], ["Ga", 0.3333, 1.0, 0.4296], ["Ga", 0.1667, 0.1667, 0.4296], ["Ga", 0.3333, 0.5, 0.4296], ["Ga", 0.5, 0.8333, 0.4296], ["Ga", 0.5, 0.3333, 0.4296], ["Ga", 0.6667, 0.6667, 0.4296], ["Ga", 0.8333, 1.0, 0.4296], ["Ga", 0.6667, 0.1667, 0.4296], ["Ga", 0.8333, 0.5, 0.4296], ["Ga", 0.0, 0.8333, 0.4296], ["Ga", 1.0, 0.3333, 0.4296], ["N", 0.0, 0.5, 0.416], ["N", 0.1667, 0.8333, 0.416], ["N", 0.0, 0.0, 0.416], ["N", 0.1667, 0.3333, 0.416], ["N", 0.3333, 0.6667, 0.416], ["N", 0.3333, 0.1667, 0.416], ["N", 0.5, 0.5, 0.416], ["N", 0.6667, 0.8333, 0.416], ["N", 0.5, 0.0, 0.416], ["N", 0.6667, 0.3333, 0.416], ["N", 0.8333, 0.6667, 0.416], ["N", 0.8333, 0.1667, 0.416], ["Ga", 0.0, 0.5, 0.3745], ["Ga", 0.1667, 0.8333, 0.3745], ["Ga", 0.0, 0.0, 0.3745], ["Ga", 0.1667, 0.3333, 0.3745], ["Ga", 0.3333, 0.6667, 0.3745], ["Ga", 0.3333, 0.1667, 0.3745], ["Ga", 0.5, 0.5, 0.3745], ["Ga", 0.6667, 0.8333, 0.3745], ["Ga", 0.5, 0.0, 0.3745], ["Ga", 0.6667, 0.3333, 0.3745], ["Ga", 0.8333, 0.6667, 0.3745], ["Ga", 0.8333, 0.1667, 0.3745], ["N", 0.1667, 0.6667, 0.3609], ["N", 0.3333, 1.0, 0.3609], ["N", 0.1667, 0.1667, 0.3609], ["N", 0.3333, 0.5, 0.3609], ["N", 0.5, 0.8333, 0.3609], ["N", 0.5, 0.3333, 0.3609], ["N", 0.6667, 0.6667, 0.3609], ["N", 0.8333, 1.0, 0.3609], ["N", 0.6667, 0.1667, 0.3609], ["N", 0.8333, 0.5, 0.3609], ["N", 0.0, 0.8333, 0.3609], ["N", 1.0, 0.3333, 0.3609], ["H", 0.3333, 1.0, 0.3393], ["H", 0.1667, 0.1667, 0.3393], ["H", 0.3333, 0.5, 0.3393], ["H", 0.5, 0.8333, 0.3393], ["H", 0.6667, 0.6667, 0.3393], ["H", 0.6667, 0.1667, 0.3393], ["H", 0.8333, 0.5, 0.3393], ["H", 0.0, 0.8333, 0.3393], ["H", 1.0, 0.3333, 0.3393], ["Ga", 0.9984, 0.5029, 0.9998], ["Ga", 0.1742, 0.8475, 0.0002], ["Ga", 0.9944, 0.9991, 0.998], ["Ga", 0.1643, 0.3297, 0.9991], ["Ga", 0.3268, 0.6567, 0.0024], ["Ga", 0.3113, 0.1347, 0.9984], ["Ga", 0.4956, 0.4887, 0.9993], ["Ga", 0.6616, 0.8254, 0.0017], ["Ga", 0.4989, 0.9987, 0.0016], ["Ga", 0.6612, 0.3282, 0.9986], ["Ga", 0.8273, 0.6614, 0.9996], ["Ga", 0.834, 0.1634, 0.9978], ["N", 0.165, 0.671, 0.0132], ["N", 0.3394, 0.997, 0.0174], ["N", 0.1601, 0.161, 0.0128], ["N", 0.3319, 0.4923, 0.0141], ["N", 0.4953, 0.8281, 0.0137], ["N", 0.4875, 0.3165, 0.0113], ["N", 0.6606, 0.657, 0.0138], ["N", 0.8291, 0.9961, 0.0133], ["N", 0.669, 0.1659, 0.0126], ["N", 0.8275, 0.4956, 0.013], ["N", 0.9941, 0.8306, 0.0124], ["N", 0.9984, 0.3337, 0.0122], ["Ga", 0.1663, 0.6681, 0.0548], ["Ga", 0.3343, 0.0002, 0.0569], ["Ga", 0.166, 0.1659, 0.0544], ["Ga", 0.3334, 0.4982, 0.0552], ["Ga", 0.4993, 0.8332, 0.0552], ["Ga", 0.4977, 0.3299, 0.0538], ["Ga", 0.6659, 0.6649, 0.0551], ["Ga", 0.8336, 0.0003, 0.0547], ["Ga", 0.6676, 0.1671, 0.0544], ["Ga", 0.8324, 0.4994, 0.0546], ["Ga", 0.999, 0.8333, 0.0544], ["Ga", 0.9997, 0.3331, 0.0542], ["N", 0.0, 0.5, 0.0686], ["N", 0.1667, 0.8333, 0.0686], ["N", 0.0, 0.0, 0.0686], ["N", 0.1667, 0.3333, 0.0686], ["N", 0.3333, 0.6667, 0.0686], ["N", 0.3333, 0.1667, 0.0686], ["N", 0.5, 0.5, 0.0686], ["N", 0.6667, 0.8333, 0.0686], ["N", 0.5, 0.0, 0.0686], ["N", 0.6667, 0.3333, 0.0686], ["N", 0.8333, 0.6667, 0.0686], ["N", 0.8333, 0.1667, 0.0686], ["Ga", 0.0, 0.5, 0.1101], ["Ga", 0.1667, 0.8333, 0.1101], ["Ga", 0.0, 0.0, 0.1101], ["Ga", 0.1667, 0.3333, 0.1101], ["Ga", 0.3333, 0.6667, 0.1101], ["Ga", 0.3333, 0.1667, 0.1101], ["Ga", 0.5, 0.5, 0.1101], ["Ga", 0.6667, 0.8333, 0.1101], ["Ga", 0.5, 0.0, 0.1101], ["Ga", 0.6667, 0.3333, 0.1101], ["Ga", 0.8333, 0.6667, 0.1101], ["Ga", 0.8333, 0.1667, 0.1101], ["N", 0.1667, 0.6667, 0.1237], ["N", 0.3333, 1.0, 0.1237], ["N", 0.1667, 0.1667, 0.1237], ["N", 0.3333, 0.5, 0.1237], ["N", 0.5, 0.8333, 0.1237], ["N", 0.5, 0.3333, 0.1237], ["N", 0.6667, 0.6667, 0.1237], ["N", 0.8333, 1.0, 0.1237], ["N", 0.6667, 0.1667, 0.1237], ["N", 0.8333, 0.5, 0.1237], ["N", 0.0, 0.8333, 0.1237], ["N", 1.0, 0.3333, 0.1237], ["Ga", 0.1667, 0.6667, 0.1652], ["Ga", 0.3333, 1.0, 0.1652], ["Ga", 0.1667, 0.1667, 0.1652], ["Ga", 0.3333, 0.5, 0.1652], ["Ga", 0.5, 0.8333, 0.1652], ["Ga", 0.5, 0.3333, 0.1652], ["Ga", 0.6667, 0.6667, 0.1652], ["Ga", 0.8333, 1.0, 0.1652], ["Ga", 0.6667, 0.1667, 0.1652], ["Ga", 0.8333, 0.5, 0.1652], ["Ga", 0.0, 0.8333, 0.1652], ["Ga", 1.0, 0.3333, 0.1652], ["N", 0.0, 0.5, 0.1787], ["N", 0.1667, 0.8333, 0.1787], ["N", 0.0, 0.0, 0.1787], ["N", 0.1667, 0.3333, 0.1787], ["N", 0.3333, 0.6667, 0.1787], ["N", 0.3333, 0.1667, 0.1787], ["N", 0.5, 0.5, 0.1787], ["N", 0.6667, 0.8333, 0.1787], ["N", 0.5, 0.0, 0.1787], ["N", 0.6667, 0.3333, 0.1787], ["N", 0.8333, 0.6667, 0.1787], ["N", 0.8333, 0.1667, 0.1787], ["Ga", 0.0, 0.5, 0.2202], ["Ga", 0.1667, 0.8333, 0.2202], ["Ga", 0.0, 0.0, 0.2202], ["Ga", 0.1667, 0.3333, 0.2202], ["Ga", 0.3333, 0.6667, 0.2202], ["Ga", 0.3333, 0.1667, 0.2202], ["Ga", 0.5, 0.5, 0.2202], ["Ga", 0.6667, 0.8333, 0.2202], ["Ga", 0.5, 0.0, 0.2202], ["Ga", 0.6667, 0.3333, 0.2202], ["Ga", 0.8333, 0.6667, 0.2202], ["Ga", 0.8333, 0.1667, 0.2202], ["N", 0.1667, 0.6667, 0.2338], ["N", 0.3333, 1.0, 0.2338], ["N", 0.1667, 0.1667, 0.2338], ["N", 0.3333, 0.5, 0.2338], ["N", 0.5, 0.8333, 0.2338], ["N", 0.5, 0.3333, 0.2338], ["N", 0.6667, 0.6667, 0.2338], ["N", 0.8333, 1.0, 0.2338], ["N", 0.6667, 0.1667, 0.2338], ["N", 0.8333, 0.5, 0.2338], ["N", 0.0, 0.8333, 0.2338], ["N", 1.0, 0.3333, 0.2338], ["H", 0.3333, 1.0, 0.2554], ["H", 0.1667, 0.1667, 0.2554], ["H", 0.3333, 0.5, 0.2554], ["H", 0.5, 0.8333, 0.2554], ["H", 0.6667, 0.6667, 0.2554], ["H", 0.6667, 0.1667, 0.2554], ["H", 0.8333, 0.5, 0.2554], ["H", 0.0, 0.8333, 0.2554], ["H", 1.0, 0.3333, 0.2554], ["Mg", 0.5171, 0.9792, 0.7657], ["O", 0.1624, 0.8143, 0.6357], ["Mg", 0.1639, 0.5964, 0.9389], ["Y", 0.3483, 0.5033, 0.8782], ["Mg", 0.8148, 0.414, 0.8324], ["O", 0.8269, 0.1434, 0.9587], ["O", 0.9775, 0.6994, 0.9016], ["O", 0.8348, 0.6758, 0.6344], ["O", 0.1602, 0.5466, 0.6926], ["O", 0.3538, 0.826, 0.7415], ["O", 0.3576, 0.5216, 0.7266], ["Mg", 0.9761, 0.3548, 0.8836], ["O", 0.591, 0.1103, 0.7333], ["Mg", 0.7684, 0.1421, 0.7111], ["N", 0.4239, 0.3525, 0.7858], ["O", 0.9971, 0.5022, 0.6343], ["O", 0.7878, 0.9957, 0.6887], ["Y", 0.8386, 0.5031, 0.9328], ["Mg", 0.6163, 0.8184, 0.8873], ["Y", 0.0212, 0.8529, 0.9421], ["O", 0.6576, 0.4746, 0.9049], ["Mg", 0.5915, 0.0598, 0.8253], ["O", 0.6398, 0.9251, 0.8478], ["O", 0.5474, 0.6571, 0.7979], ["Mg", 0.6494, 0.6598, 0.9401], ["N", 0.7015, 0.495, 0.7443], ["Mg", 0.695, 0.8375, 0.7815], ["O", 0.9665, 0.002, 0.9574], ["O", 0.5694, 0.6407, 0.8597], ["O", 0.6428, 0.8072, 0.9631], ["O", 0.9836, 0.1784, 0.8831], ["O", 0.3138, 0.3289, 0.9108], ["O", 0.6691, 0.8556, 0.6336], ["O", 0.9947, 0.8745, 0.7518], ["O", 0.4894, 0.0001, 0.9619], ["O", 0.926, 0.8512, 0.8548], ["O", 0.0983, 0.7507, 0.8055], ["O", 0.0107, 0.0134, 0.6333], ["O", 0.773, 0.8069, 0.9099], ["Mg", 0.784, 0.9566, 0.9399], ["O", 0.68, 0.7679, 0.7427], ["N", 0.2996, 0.6389, 0.846], ["Y", 0.873, 0.0135, 0.8451], ["Y", 0.1805, 0.6908, 0.8779], ["Mg", 0.4048, 0.9951, 0.7169], ["O", 0.4711, 0.6453, 0.9139], ["O", 0.4221, 0.0129, 0.7984], ["O", 0.9879, 0.1617, 0.8124], ["O", 0.5252, 0.3389, 0.6815], ["Y", 0.6578, 0.3276, 0.7128], ["O", 0.0107, 0.6375, 0.7393], ["Y", 0.8356, 0.8512, 0.6591], ["Y", 0.105, 0.0463, 0.7221], ["Mg", 0.246, 0.9401, 0.8211], ["O", 0.0063, 0.8647, 0.6888], ["O", 0.8525, 0.1816, 0.6347], ["N", 0.2113, 0.9799, 0.9684], ["O", 0.1726, 0.3284, 0.9604], ["Mg", 0.9854, 0.5101, 0.7082], ["O", 0.9962, 0.4915, 0.853], ["Y", 0.1393, 0.3791, 0.7359], ["Y", 0.3195, 0.162, 0.8811], ["O", 0.694, 0.1962, 0.6784], ["Y", 0.5206, 0.5343, 0.755], ["Mg", 0.5022, 0.7351, 0.8319], ["Mg", 0.6436, 0.2929, 0.8836], ["Mg", 0.5186, 0.1787, 0.6552], ["O", 0.1381, 0.0246, 0.909], ["O", 0.0038, 0.5388, 0.9613], ["O", 0.5129, 0.525, 0.6361], ["Mg", 0.8618, 0.4741, 0.7604], ["Y", 0.5494, 0.4843, 0.8222], ["O", 0.3561, 0.9994, 0.6788], ["Mg", 0.3727, 0.1519, 0.7781], ["Y", 0.2219, 0.285, 0.8072], ["O", 0.6658, 0.3351, 0.9588], ["O", 0.6823, 0.6816, 0.6851], ["O", 0.8906, 0.4054, 0.7962], ["Y", 0.1217, 0.5561, 0.8136], ["O", 0.3393, 0.6821, 0.634], ["O", 0.5042, 0.4835, 0.9595], ["O", 0.6372, 0.9617, 0.9144], ["Mg", 0.6732, 0.5118, 0.6578], ["Mg", 0.6837, 0.0316, 0.6547], ["O", 0.1557, 0.4995, 0.9031], ["N", 0.4758, 0.1674, 0.9095], ["Mg", 0.3412, 0.478, 0.9427], ["Mg", 0.0225, 0.1835, 0.6514], ["Mg", 0.5092, 0.693, 0.6515], ["O", 0.1499, 0.4207, 0.7822], ["O", 0.7712, 0.5653, 0.8337], ["Mg", 0.5081, 0.3432, 0.9327], ["O", 0.6698, 0.3496, 0.6331], ["N", 0.1835, 0.3573, 0.6365], ["Mg", 0.981, 0.6531, 0.6525], ["O", 0.6489, 0.2431, 0.8443], ["O", 0.8528, 0.8756, 0.804], ["Y", 0.4639, 0.8098, 0.9407], ["O", 0.2663, 0.7926, 0.9214], ["Y", 0.346, 0.3462, 0.6622], ["N", 0.9043, 0.3294, 0.7334], ["O", 0.3138, 0.6232, 0.9636], ["Mg", 0.6382, 0.8144, 0.7058], ["O", 0.6848, 0.0188, 0.7875], ["O", 0.4754, 0.7936, 0.6842], ["O", 0.8114, 0.3282, 0.9048], ["Mg", 0.1704, 0.5203, 0.6509], ["Mg", 0.01, 0.0085, 0.7829], ["Y", 0.1812, 0.9971, 0.6579], ["Mg", 0.915, 0.7514, 0.8184], ["Mg", 0.3401, 0.9979, 0.9353], ["O", 0.1917, 0.0656, 0.8012], ["Mg", 0.0654, 0.8822, 0.8806], ["Y", 0.1609, 0.8219, 0.7601], ["O", 0.2371, 0.9297, 0.862], ["Y", 0.0873, 0.1876, 0.9251], ["Y", 0.8899, 0.2213, 0.7785], ["Y", 0.667, 0.1552, 0.9342], ["Y", 0.7679, 0.6577, 0.8777], ["Mg", 0.8241, 0.3404, 0.6511], ["O", 0.1552, 0.1747, 0.6838], ["O", 0.0495, 0.1615, 0.7532], ["O", 0.8466, 0.5155, 0.6829], ["O", 0.2867, 0.0461, 0.7412], ["Mg", 0.3664, 0.8534, 0.6547], ["O", 0.3505, 0.3405, 0.8481], ["O", 0.8234, 0.669, 0.9595], ["O", 0.5166, 0.0141, 0.6338], ["Mg", 0.3347, 0.6796, 0.7128], ["O", 0.3469, 0.1807, 0.6347], ["Y", 0.8375, 0.6989, 0.7233]]}, "definitions": "The barrier for holes is the channel's valence edge less the insulator's, and that for electrons is the insulator's conduction edge less the channel's. By our own rule, the glass's valence edge passes over one filled level for every 20 anions, which in oxides usually puts it 0.2 to 0.7 eV under the highest, and with nitrogen can put it further. Its conduction edge passes over up to as many empty levels that are spread over fewer than ten atoms.", "run_times": ["r²SCAN and HSE06 on the channel's crystal (4 atoms): 11 s on 16 vCPUs (Intel Xeon).", "melt, quench and vibrations of the glass with PET-MAD, 6 runs (118 atoms): 2,287 to 2,419 s each on 4 vCPUs (AMD EPYC).", "r²SCAN relaxation of the glass in the DFT code, 6 runs (118 atoms): 241 to 611 s each on 16 vCPUs (Intel Xeon).", "levels of the glass in the DFT code, once with HSE06 and twice with dielectric-dependent PBE0, 6 runs (118 atoms): 428 to 730 s each on 16 vCPUs (Intel Xeon).", "melt and quench of the insulator on the channel with PET-MAD, 10 runs (299 atoms): 1,150 to 1,683 s each on 16 vCPUs (AMD EPYC).", "r²SCAN relaxation of the stack in the DFT code, 10 runs (389 atoms): 443 to 1,243 s each on 16 vCPUs (Intel Xeon)."]}